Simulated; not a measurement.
{"formula": "Rb4BrCl3", "space_group": "Cmmm", "property": "spin–orbit splittings at the band edges", "method": {"name": "r²SCAN with spin–orbit coupling", "program": "dft", "known_error": "In our tests on 11 semiconductors with no atom heavier than tellurium, r²SCAN's split-off energies were typically 5% under the measured ones (in Carrier and Wei, arXiv:cond-mat/0403409), while its gaps are usually too narrow, and its spin splittings have had only one test against measurement (Sakano et al., arXiv:1205.3005)."}, "notes": ["The bands, and so the gap, were made self-consistent with spin–orbit coupling, with no atom moved.", "The crystal has an inversion, which with time reversal keeps every level twofold, so no band's spins are split.", "The remaining notes are on the crystal's structure and ground state.", "The gap of a halide in r²SCAN+rVV10 is typically 25 to 35% too narrow, by our tests."], "caution": "Some of these results are doubtful; see the notes after them.", "values": {"r²SCAN_gap_without_the_coupling_eV": 5.28, "r²SCAN_gap_with_the_coupling_eV": 5.17, "valence_top_at": "Γ", "conduction_bottom_at": "Γ", "valence_spin_splitting_meV": 0, "valence_spin_splitting_coefficient_α_eV_Å": 0, "conduction_spin_splitting_meV": 0, "conduction_spin_splitting_coefficient_α_eV_Å": 0}, "structure": {"cell": {"a": 9.37, "b": 13.247, "c": 4.683}, "sites": [["Rb", "4g", 0.2418, 0, 0], ["Rb", "4j", 0, 0.246, 0.5], ["Br", "2c", 0.5, 0, 0.5], ["Cl", "2d", 0, 0, 0.5], ["Cl", "4e", 0.25, 0.25, 0]], "relaxed_in": "r²SCAN+rVV10", "starting_structure": "a calculated one from the Alexandria database"}, "ground_state": {"method": "r²SCAN+rVV10", "program": "dft", "energy_above_hull_meV_per_atom": 8, "magnetic_order": "none"}, "notes_on_the_results": {"notes": ["Without the coupling, the valence edge at Γ has three levels within 96 meV. With it, the second pair of levels there lies 87 meV lower than the first, and the third 370 meV lower. The closest fit to one threefold level has a split-off energy of 318 meV. That doesn't count as a value, since without the coupling another level lies only 215 meV beyond them, and may be among those pairs.", "Without the coupling, the conduction edge isn't a threefold level that lies clear of the other bands, so it gets no split-off energy."]}, "run_times": {"this_property": ["r²SCAN single point, 2 runs (8 atoms): 7 s (128 k-points) and 9 s (32 k-points) on 4 vCPUs (Intel Xeon).", "r²SCAN single point with band energies, 2 runs (8 atoms, 32 k-points): 6 s (bands at 5 k-points) and 19 s (bands at 79 k-points) on 4 vCPUs (Intel Xeon).", "r²SCAN+SOC single point with band energies (8 atoms, 32 k-points, with a search for the band edges over many further k-points): 9 s on 16 vCPUs (Intel Xeon).", "Together these used 5.1 vCPU-minutes."]}}